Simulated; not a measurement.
{"property": "capture of carriers at a defect's level", "host": "β-Ga₂O₃", "formula": "Ga2O3", "space_group": "C2/m", "defect": "N on a site of O next to Sn on a site of Ga", "symbol": "N_O–Sn_Ga", "level": "(+1/0)", "lies_on": "site 2 of Ga's 2 kinds (6 O at a mean 2.00 Å in the crystal) and site 2 of O's 3 kinds (4 Ga at a mean 2.01 Å in the crystal)", "method": "Every value is calculated by DFT, and not measured, in our plane-wave PAW DFT code. Each is under its method's name: the screened hybrid HSE06; DD-r²SCAN, which is r²SCAN with a share of 1/ε∞ = 0.265 of unscreened exact exchange; the middle-range hybrid HISS; or plain r²SCAN, whose gap is too narrow. The cell has 170 sites, on r²SCAN's lattice, with one mean-value k-point and smooth cutoffs centred on 510 eV (HSE06 and HISS) and 540 eV (DD-r²SCAN and r²SCAN). Each charge's start came from a search of many sites, shapes and spins in r²SCAN and HSE06, on an earlier build. HSE06 relaxed those starts. To find two states that a downhill path joins, one charge's structure is then given the other charge and relaxed. Each method relaxed both states at those spins, and followed each along the line through the minima, with closed shells kept unpolarised. Lower electronic states were searched for at both minima's structures, and not at the other points. The points take a looser SCF tolerance than the default, which moved a test's energy by under 0.2 meV. Where the carrier leaves its orbital on the defect, the difference of the two curves is extended as a straight line. Levels have Kumagai and Oba's correction (Phys. Rev. B 89, 195205), and count from that method's own band edges. The ions beyond the cell are added, as a second vibration that a point charge displaces, to the relaxation energies, Huang–Rhys factors, light, barriers and cross-sections. Cross-sections follow Alkauskas, Yan and Van de Walle (Phys. Rev. B 90, 075202), on each method's anharmonic curves. All take HSE06's electron–phonon coupling with the bands within 26 meV of the edge, uncorrected for the cell's charge, and a point charge's Sommerfeld factor at HSE06's harmonic mean mass. That analysis is by our own code. There is no spin–orbit coupling, dispersion term, vibrational entropy or narrowing of the gap by vibrations.", "lab_check": {"result": "This kind missed most of the marks that were set before it was compared with measurements. Only its levels passed. The figures are HSE06's, mostly for Si, Ge and GaN, and no gate oxide or silicon nitride was checked.", "levels": "Passed in HSE06 and DD-r²SCAN, and missed in the other two. 55 of 57 were found, and missed by 0.13 eV on average (10% of the gap), and by up to 0.67. DD-r²SCAN's missed by 0.13, HISS's by 0.18 and r²SCAN's by 0.28. Differences within a host missed by 0.14 eV, which is 90% of their mean size, though those over 0.2 eV had the right sign in 93% of pairs. The only three in oxides (Ga₂O₃ and ZnO) were all about 0.4 eV too shallow (34 to 71% of their depth). HSE06's gaps of GaN and AlN are 8% too narrow, and the other hybrids' 5 to 16% too wide. Oxides' gaps may be further off.", "relaxation_energies": "Missed. 20 were too large by 0.17 eV on average (53% of the measured mean), as an offset and not a factor, and the other hybrids' were larger still. In GaN about 0.07 eV of that comes from how the measured ones are defined. Changes within a host were good to 28%, and those over 0.1 eV had the right sign in 96% of pairs. Ten phonon energies were 37% too low, largely as they leave out the ions beyond the cell.", "light": "Missed. All 16 energies were too low, by 0.45 eV on average (17%; DD-r²SCAN's missed by 12% and HISS's by 11%) and by up to 1.3 in ZnO, though changes over 0.2 eV within a host all had the right sign. Ten widths in GaN were within 11% on average, but their order was unreliable.", "cross_sections": "Missed badly. 30 of 44 got a value. The 16 that release under three times their relaxation energy were off by a median factor of 10, and by up to 10⁵. The other 14 were off by a median factor of about 6,000, and by up to 10¹⁰ or more, nearly all too low, as were all 7 at attractive centres.", "barriers": "Missed. The cross-sections' own had a value for only 11, which missed by 0.02 eV on average, or as much as their size. Of the 16 classical barriers on the curves, 8 were under 0.1 eV, and the rest were 0.12 to 2.3 eV. So a high barrier or a small cross-section here doesn't show that the real capture is slow."}, "known_error": "A random sample, of 69 levels of 25 defects, was repeated in HSE06 in a cell about twice as large, at one k-point. In gaps over 2 eV the levels moved by 0.3% of the gap on average, the relaxation energies by 1.5% of their mean and the barriers by 5% of theirs. In narrower gaps those were 1.3%, 7% and 27%, the last mostly in a few cases. Cross-sections typically moved under twofold, but at worst by over 10⁵ (in Ge). By the later, fuller set of those repeats, about one in nine distances between the minima, and one in seven Huang–Rhys factors, moved by 10% or more. Searching 26 crossings in all coordinates changed their barriers by about 20% of their mean, and lowered 5 by over 0.1 eV. In a small cell, VASP's HSE06 repeated 172 sums of the two relaxation energies to 0.3% of their mean in the wider gaps, and to 0.5% in the narrower. In one more it ended in another electronic state, and was 55% higher. A barrier that rests on an extended curve is rough. Searching 61 defects again, with three times the random moves, found a lower state at 7 of their 183 stable charges (4%).", "definitions": "Q is the mass-weighted distance along the straight line from the higher charge's minimum (x = 0) to the lower's (x = 1). A charge's relaxation energy is its energy at the other's structure above its own minimum. Its phonon energy is from the cell's curvature along Q about that minimum, and its Huang–Rhys factor counts the phonons in its relaxation. A barrier on the curves is the least classical energy at which the two states meet, with the carrier at its band's edge. Tunnelling or a crossing off the line can make a real activation energy far lower, and a repulsive centre's field adds to it. Marcus's is (released − λ)²/4λ, for the mean relaxation energy λ, where the two are within twofold. A capture is inverted if it releases more than the final charge's relaxation energy. Light's energies are vertical ones, between the level and that band's edge. They're given where they lie in the gap and both charges keep the carrier on the defect, and don't show that it glows. A width is at half height, for a Gaussian. It takes one vibration along the line for all those in the cell, and so is narrower than they would give wherever soft and stiff ones both take part. A cross-section is for direct capture by many phonons alone, into one final structure, and is the coefficient over √(3kT/m), with the density-of-states mass. It leaves out capture through excited or hydrogen-like states, other vibrations, Auger capture and light, so a real one can be far larger. The carrier is taken to be in its band, though many oxides trap holes by themselves. A host's atom between the sites, with an empty site beside it, has sometimes just swung aside by about 1 Å, with its bonds whole. A small v is a vacancy.", "notes_with_values_in_HSE06_unless_they_name_another_method": ["In this host HSE06 traps a hole with no defect, about 0.24 eV from its band's edge. So a defect binds one only by as much as its level is deeper than that.", "Some of these results are doubtful; see the notes after them."], "band_gap_eV": {"HSE06": 4.21, "DD-r²SCAN": 5.54, "HISS": 5.39, "r²SCAN": 3.02}, "level_above_valence_band_eV": {"HSE06": 0.98, "DD-r²SCAN": 1.78, "HISS": 1.63, "r²SCAN": 0.25}, "distance_between_the_minima_u½Å": {"HSE06": 3.12, "DD-r²SCAN": 3.35, "HISS": 3.49, "r²SCAN": 2.75}, "longest_move_of_an_atom_Å": {"HSE06": 0.23, "DD-r²SCAN": 0.25, "HISS": 0.27, "r²SCAN": 0.2}, "part_of_each_relaxation_energy_from_ions_beyond_the_cell_eV": 0.3, "states": [{"charge": 1, "net_spin_μB": 1, "structure_in_HSE06": "One N lies on a 4-fold site of O, with 3 Ga at 1.90 to 2.35 Å and 1 Sn at 2.10 Å. One Sn lies on a 6-fold site of Ga, with 5 O at 2.02 to 2.11 Å and 1 N at 2.10 Å. Those two atoms are 2.10 Å apart.", "relaxation_is_a_rough_one_from_an_extended_curve_in": "r²SCAN", "relaxation_energy_eV": {"HSE06": 1.09, "DD-r²SCAN": 1.29, "HISS": 1.37, "r²SCAN": 0.91}, "phonon_energy_meV": {"HSE06": 27, "DD-r²SCAN": 28, "HISS": 28, "r²SCAN": 26}, "Huang_Rhys_factor": {"HSE06": 33.0, "DD-r²SCAN": 39.0, "HISS": 42.0, "r²SCAN": 28.0}}, {"charge": 0, "net_spin_μB": 0, "structure_in_HSE06": "One N lies on a 4-fold site of O, with 3 Ga at 1.87 to 2.00 Å and 1 Sn at 2.05 Å. One Sn lies on a 6-fold site of Ga, with 5 O at 2.04 to 2.14 Å and 1 N at 2.05 Å. Those two atoms are 2.05 Å apart.", "relaxation_energy_eV": {"HSE06": 1.5, "DD-r²SCAN": 1.66, "HISS": 1.74, "r²SCAN": 1.25}, "phonon_energy_meV": {"HSE06": 37, "DD-r²SCAN": 38, "HISS": 38, "r²SCAN": 36}, "Huang_Rhys_factor": {"HSE06": 36.0, "DD-r²SCAN": 40.0, "HISS": 42.0, "r²SCAN": 30.0}}], "electron_capture": {"reaction": "N_O–Sn_Ga(+1) + e⁻ → N_O–Sn_Ga(0)", "centre": "attractive", "energy_released_eV": {"HSE06": 3.23, "DD-r²SCAN": 3.76, "HISS": 3.76, "r²SCAN": 2.77}, "Marcus's_barrier_eV": {"HSE06": 0.72, "DD-r²SCAN": 0.88, "HISS": 0.78, "r²SCAN": 0.66}, "emitted_light_eV": {"HSE06": 1.73, "DD-r²SCAN": 2.1, "HISS": 2.01, "r²SCAN": 1.52}, "its_width_at_0_K_eV": {"HSE06": 0.58, "DD-r²SCAN": 0.58, "HISS": 0.59, "r²SCAN": 0.56}, "absorbed_light_that_frees_the_carrier_eV": {"DD-r²SCAN": 5.06, "HISS": 5.13}, "doubts_on_the_cross_section": "An attractive centre often captures much faster through its hydrogen-like states.", "direct_multiphonon_cross_section_at_300_K_cm²": {"HSE06": 3.4e-21, "DD-r²SCAN": 1.1e-23, "HISS": 5.1e-23, "r²SCAN": 4.4e-20}, "its_range_among_the_hybrids_in_decades": 2.5, "in_HSE06": {"coupling_eV_per_u½Å": 0.0043, "coupling_taken_at": "N_O–Sn_Ga(0)", "Sommerfeld_factor_at_300_K": 7.7, "coefficient_at_300_K_cm³_per_s": 7.6e-14, "cross_section_cm²": {"150 K": 2.4e-22, "450 K": 3.4e-20}, "its_activation_energy_near_300_K_eV": 0.14}}, "hole_capture": {"reaction": "N_O–Sn_Ga(0) + h⁺ → N_O–Sn_Ga(+1)", "centre": "neutral", "energy_released_eV": {"HSE06": 0.98, "DD-r²SCAN": 1.78, "HISS": 1.63, "r²SCAN": 0.25}, "barrier_rests_on_an_extended_curve_in": "DD-r²SCAN, HISS and r²SCAN", "barrier_on_the_curves_eV": {"HSE06": 0.0, "DD-r²SCAN": 0.05, "HISS": 0.01}, "Marcus's_barrier_eV": {"HSE06": 0.02, "DD-r²SCAN": 0.02, "HISS": 0.0, "r²SCAN": 0.16}, "emitted_light_eV": {"DD-r²SCAN": 0.48, "HISS": 0.26}, "absorbed_light_that_frees_the_carrier_eV": {"HSE06": 2.48, "DD-r²SCAN": 3.44, "HISS": 3.38, "r²SCAN": 1.51}, "doubts_on_the_cross_section": "A value over 1.1e-14 cm² passes what s-wave scattering allows at 300 K, so it only shows that the capture is very fast.", "direct_multiphonon_cross_section_at_300_K_cm²": {"HSE06": 1.7e-14, "DD-r²SCAN": 5.9e-15, "HISS": 1.6e-14, "r²SCAN": 8.8e-17}, "its_range_among_the_hybrids_in_decades": 0.5, "in_HSE06": {"coupling_eV_per_u½Å": 0.02, "coupling_taken_at": "N_O–Sn_Ga(+1)", "Sommerfeld_factor_at_300_K": 1.0, "coefficient_at_300_K_cm³_per_s": 1e-07, "cross_section_cm²": {"150 K": 2.7e-14, "450 K": 1.2e-14}, "its_activation_energy_near_300_K_eV": -0.02}}, "agreement_between_methods": {"the_level_lies": {"in the gap's lower half": "HSE06, DD-r²SCAN, HISS and r²SCAN"}, "the_lower_barrier_on_the_curves_is": {"the hole's": "HSE06, DD-r²SCAN, HISS and r²SCAN"}, "the_electron's_capture_is": {"inverted": "HSE06, DD-r²SCAN, HISS and r²SCAN"}, "the_hole's_capture_is": {"not inverted": "HSE06 and r²SCAN", "inverted": "DD-r²SCAN and HISS"}, "range_of_λ_among_the_hybrids_as_percent_of_its_mean": 18}, "atoms_in_HSE06": {"orbital_that_takes_the_carrier": "By Löwdin's projections at x = 0.5 and one k-point, which can make like atoms differ, it has 60% on N1 (mostly p) and 5% on O8 (mostly p), and 2% on the half of the atoms that is furthest from the defect.", "bonds_and_near_distances_that_change_most_Å_from_+1_to_0": ["Ga3–N1 2.350 → 1.955", "Ga3–O4 2.095 → 2.253", "Ga3–O6 2.033 → 2.152", "Ga3–O9 1.860 → 1.948", "Ga4–O4 2.135 → 2.056", "Ga5–O6 2.105 → 2.034"], "columns": "atom | place at x = 0, in Å from the defect's middle | move to x = 1, in Å | moments at x = 0 and 1, in μB | Bader charges likewise", "nearest_atoms": ["N1 | 0.15 0.79 -0.68 | -0.19 -0.02 -0.04 | 0.70 0.00 | -1.22 -1.65", "Sn1 | -0.15 -0.79 0.68 | -0.01 0.03 -0.04 | 0.02 0.00 | 2.56 2.54", "Ga1 | 1.41 0.73 -2.09 | -0.10 0.01 0.09 | 0.03 0.00 | 1.93 1.91", "O1 | -0.51 -2.37 1.87 | 0.03 0.01 -0.01 | 0.00 0.00 | -1.33 -1.33", "O2 | 1.85 -0.81 1.06 | -0.01 0.00 0.01 | 0.01 0.00 | -1.34 -1.34", "O3 | -0.53 0.78 1.91 | -0.03 -0.01 0.02 | 0.01 0.00 | -1.33 -1.34", "Ga2 | -0.16 2.30 0.66 | 0.01 -0.04 -0.05 | 0.02 0.00 | 2.02 2.00", "O4 | -2.12 -0.77 -0.01 | -0.02 -0.12 0.03 | 0.02 0.00 | -1.34 -1.35", "O5 | 0.00 -2.35 -0.75 | 0.00 -0.03 0.00 | 0.00 0.00 | -1.34 -1.35", "Ga3 | -2.08 0.76 -1.44 | 0.23 0.01 -0.04 | 0.04 0.00 | 2.01 1.99", "O6 | -2.08 2.21 -0.02 | -0.02 0.10 0.01 | 0.02 0.00 | -1.34 -1.35", "O7 | 1.76 2.23 1.03 | 0.01 0.01 0.01 | 0.03 0.00 | -1.33 -1.34", "O8 | -1.57 -0.76 -2.52 | -0.02 -0.07 -0.05 | 0.03 0.00 | -1.32 -1.34", "Ga4 | -1.93 -2.34 -1.44 | -0.01 0.00 0.01 | 0.00 0.00 | 2.05 2.05", "Ga5 | -1.91 3.78 -1.41 | -0.01 0.00 0.01 | 0.00 0.00 | 2.05 2.06", "O9 | -3.91 0.73 -1.76 | 0.13 0.00 0.02 | 0.00 0.00 | -1.34 -1.33"]}, "curves_in_HSE06": {"columns": "x | Q in u½Å | the cell's energy in eV above its own minimum, of N_O–Sn_Ga(+1) | of N_O–Sn_Ga(0). Brackets mark a point that the curve leaves out, as one charge's electrons are changing their state there or before it, and a dash one that wasn't obtained.", "points": ["-1.67 | -5.19 | 2.604 | 6.595", "-1.23 | -3.85 | 1.406 | 4.876", "-0.82 | -2.55 | 0.608 | 3.420", "-0.41 | -1.26 | 0.146 | 2.190", "0.00 | 0.00 | 0.000 | 1.203", "0.25 | 0.78 | 0.054 | 0.717", "0.50 | 1.56 | 0.211 | 0.341", "0.75 | 2.34 | 0.465 | 0.092", "1.00 | 3.12 | 0.797 | 0.000", "1.31 | 4.10 | (1.247) | 0.178", "1.57 | 4.88 | – | 0.639", "1.81 | 5.63 | – | 1.444", "2.04 | 6.34 | – | 2.653"]}, "host_crystal": {"primitive_cell_Å": ["0.0000 3.0398 0.0000", "-1.3888 0.0000 5.6410", "6.1283 -1.5199 0.0022"], "supercell_matrix": [[-2, -2, -1], [-4, 1, 0], [1, -1, -2]], "nearest_image_Å": 12.6, "means_over_directions_in_r²SCAN": {"optical_permittivity": 3.78, "static_permittivity": 11.0, "mean_longitudinal_optical_phonon_meV": 80}, "masses_of_one_band_and_valley_in_HSE06": {"electron": {"density_of_states": 0.27, "harmonic_mean": 0.27}, "hole": {"density_of_states": 3.7, "harmonic_mean": 3.6}}}, "notes_on_the_results": {"notes_with_values_in_HSE06_unless_they_name_another_method": ["This N_O–Sn_Ga(+1) lies 0.74 eV above the lowest that was found at that charge, which lies on site 2 of Ga's 2 kinds (6 O at a mean 2.00 Å in the crystal) and site 3 of O's 3 kinds (3 Ga at a mean 1.87 Å in the crystal). The level between the two charges' lowest states, which needs a change of site, is at 1.72 eV from the valence band's edge.", "In DD-r²SCAN and HISS the carrier changes its orbital on the defect between the minima. The curves keep to one orbital, so barriers beyond that change are less sure."]}, "run_times": ["HSE06 relaxation and search for lower electronic states in our DFT code, 4 runs (170 atoms): 24 to 43 s each on one H100.", "HSE06 in our DFT code: both charges' relaxations, the points of both curves, and the searches for lower electronic states (170 atoms): 248 s on one H100.", "HSE06 relaxation of the perfect supercell, and band edges in the primitive cell, in our DFT code (170 atoms): 19 s on one H200.", "HSE06 electron–phonon couplings with the band edges in our DFT code (170 atoms): 166 s on one H100.", "DD-r²SCAN in our DFT code: both charges' relaxations, the points of both curves, and the searches for lower electronic states (170 atoms): 272 s on one H100.", "DD-r²SCAN relaxation of the perfect supercell, and band edges in the primitive cell, in our DFT code (170 atoms): 17 s on one H200.", "HISS in our DFT code: both charges' relaxations, the points of both curves, and the searches for lower electronic states (170 atoms): 326 s on one H100.", "HISS relaxation of the perfect supercell, and band edges in the primitive cell, in our DFT code (170 atoms): 51 s on one H200.", "r²SCAN in our DFT code: both charges' relaxations, the points of both curves, and the searches for lower electronic states (170 atoms): 936 s on 32 vCPUs (AMD EPYC 9755).", "r²SCAN relaxation of the perfect supercell, and band edges in the primitive cell, in our DFT code (170 atoms): 20 s on 32 vCPUs (AMD EPYC)."]}